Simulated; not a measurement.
{"formula": "Cd2Ge2AsP3", "space_group": "C2", "property": "spin–orbit splittings at the band edges", "method": {"name": "r²SCAN with spin–orbit coupling", "program": "dft", "known_error": "In our tests on 11 semiconductors with no atom heavier than tellurium, r²SCAN's split-off energies were typically 5% under the measured ones (in Carrier and Wei, arXiv:cond-mat/0403409), while its gaps are usually too narrow, and its spin splittings have had only one test against measurement (Sakano et al., arXiv:1205.3005)."}, "notes": ["The bands, and so the gap, were made self-consistent with spin–orbit coupling, with no atom moved."], "values": {"r²SCAN_gap_without_the_coupling_eV": 0.95, "r²SCAN_gap_with_the_coupling_eV": 0.93, "valence_top_at": "Γ", "conduction_bottom_at": "Γ", "valence_split_off_energy_eV": 0.14, "valence_spin_splitting_meV": 3, "valence_spin_splitting_coefficient_α_eV_Å": 0.26, "conduction_spin_splitting_meV": 0, "conduction_spin_splitting_coefficient_α_eV_Å": 0.17}, "structure": {"cell": {"a": 12.36, "b": 5.795, "c": 5.834, "beta": 117.7}, "sites": [["Cd", "4c", 0.1293, 0, 0.871], ["Ge", "4c", 0.1265, 0.4873, 0.3812], ["As", "2a", 0, 0.7148, 0], ["P", "2b", 0, 0.2734, 0.5], ["P", "4c", 0.2496, 0.2396, 0.2847]], "relaxed_in": "r²SCAN", "starting_structure": "a calculated one from the Open Quantum Materials Database"}, "ground_state": {"method": "r²SCAN", "program": "dft", "energy_above_hull_meV_per_atom": 3, "magnetic_order": "none"}, "notes_on_the_results": {"notes": ["Without the coupling, the valence edge at Γ has three levels within 254 meV. With it, the second pair of levels there lies 198 meV lower than the first, and the third 316 meV lower. That fits one threefold level which the crystal field has split, with a split-off energy of 144 meV, though the levels' orbitals weren't examined.", "Without the coupling, the conduction edge isn't a threefold level that lies clear of the other bands, so it gets no split-off energy.", "Spins at the valence edge: the band's two branches lie 3.4 meV apart. The edge lies 0.009 Å⁻¹ from Γ, where time reversal makes them meet, and under 1 meV higher than the band there. Near Γ they part by 2αk, with a linear coefficient α of 0.26 eV Å roughly along [1 0 3], 0.12 along [0 1 0], and next to nothing at right angles to both. The spins mix Rashba's pattern with a radial one. Their component along any one axis makes up at most 83% of their squared length, with each direction of k weighted by its splitting squared.", "Spins at the conduction edge: the band's two branches lie within 1 meV of each other. Near Γ they part by 2αk, with a linear coefficient α of 0.17 eV Å roughly along [1 0 2], 0.12 along [1 0 −2], and next to nothing at right angles to both. The spins circle round the point at right angles to k, in Rashba's pattern. Their component along any one axis makes up at most 66% of their squared length, with each direction of k weighted by its splitting squared.", "The remaining notes are on the crystal's structure and ground state.", "At its size, the gap in r²SCAN is typically 20 to 40% too narrow, by our tests, and can be under half the real one."]}, "run_times": {"this_property": ["r²SCAN+SOC single point with band energies (8 atoms, 75 k-points, with a search for the band edges): 95 s on 16 vCPUs (AMD EPYC)."]}}